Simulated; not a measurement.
{"formula": "Rb2ScPuTe4", "space_group": "P2/m", "property": "relaxed structure and formation energy", "method": {"name": "r²SCAN+rVV10", "program": "dft", "known_error": "On compounds of Pa to Cm in our tests, with or without rVV10, it missed over 50 measured formation enthalpies by 0.07 to 0.08 eV per atom and 147 volumes by 2.2% on average."}, "notes": ["A learned potential took the relaxation's first steps, and DFT finished it. No distortion of lower symmetry was looked for, except any that an order of spins or orbitals brings, so the crystal may be unstable against one.", "The values with spin–orbit coupling rest on a further run, with no atom moved and the spins started along c. All the others leave it out. With Pa to Cm we haven't tested the coupling's effect on the formation energy against measurement, and it can differ much between functionals and between programs.", "The hull is built from a list of measured and predicted phases of these elements, in the same method. Most of those were relaxed by a learned potential and then loosely by DFT, which in a few left the potential's cell as it was.", "In our tests the cohesive energies of 22 transition metals missed by 0.4 eV per atom on average, and a compound carries its elements' errors in proportion.", "In our tests the cohesive energies of Th to Cm missed by up to 1 eV per atom.", "The density takes Pu's mass number as 244.", "A label such as Rb1 counts that element's sites, in the structure's order.", "The formation energy is relative to bcc Rb, hcp Sc (ferromagnetic in r²SCAN+rVV10, unlike the real metal; the moments lower that metal by about 40 meV per Sc atom), distorted δ-Pu (not its usual form, antiferromagnetic in r²SCAN+rVV10, unlike the real metal) and trigonal Te.", "Our list of phases has no other structure of this formula, so none was compared.", "A partly filled 5f shell has several states in r²SCAN, and a calculation can end in one that is up to 0.1 eV per atom above the lowest, with another gap and another ranking of the magnetic orders.", "The moments on plutonium are the spins alone, without the orbital moment, which opposes the spin and is usually as large or larger. The real moments on plutonium, and their order, may be quite different, or they may vanish. With five 5f electrons plutonium's real moment is about 1 μB at most, and with six it is zero, so a larger spin here doesn't mean a larger real moment.", "Plutonium has no stable isotope, so this crystal is radioactive.", "Its gap is called direct or indirect in the zone of the magnetic cell, which is twice as large as the crystal's primitive cell and folds its bands.", "With moments on an open 5f shell, the gap in r²SCAN+rVV10 was typically one to two thirds of HSE06's in our tests, both without spin–orbit coupling, which may narrow them.", "r²SCAN+rVV10 can choose the wrong magnetic order, or give one to a crystal that really has none."], "values": {"formation_energy_eV_per_atom": -1.452, "energy_above_hull_meV_per_atom": 12, "cohesive_energy_eV_per_atom": 3.9, "band_gap_eV": 0.7, "gap_is_direct": false, "least_direct_gap_eV": 0.82, "density_g_per_cm3": 5.57, "volume_Å3_per_atom": 36.17, "magnetic_order": "antiferromagnetic", "kind_of_order_is_decided_in_this_method": true, "net_moment_μB_per_formula_unit": 0.0, "formation_energy_with_spin_orbit_eV_per_atom": -1.435, "band_gap_with_spin_orbit_eV": 0.64, "dimensions_of_bonding": 3, "is_polar": false, "nearest_neighbours_Å": {"Sc–Te": 2.98, "Pu–Te": 3.13, "Rb–Te": 3.55}, "neighbours": {"Rb1": "6 Te (4 at 3.55 and 2 at 3.56 Å)", "Rb2": "6 Te (4 at 3.68 and 2 at 3.69 Å) [RbTe₆ octahedron, angles 74 to 106°]", "Sc": "6 Te (2 at 2.98 and 4 at 3.00 Å) [ScTe₆ octahedron, angles 84 to 96°]", "Pu": "6 Te (4 at 3.13 and 2 at 3.15 Å) [PuTe₆ octahedron, angles 83 to 97°]", "Te1": "2 Sc at 3.00 Å, 1 Pu at 3.15 Å and 3 Rb (1 at 3.56 and 2 at 3.68 Å)", "Te2": "1 Sc at 2.98 Å, 2 Pu at 3.13 Å and 3 Rb (2 at 3.55 and 1 at 3.69 Å)"}, "lowest_mixture_of_other_formulas": [{"formula": "RbPuTe2", "space_group": "R-3m", "share_of_atoms": 0.5, "formation_energy_eV_per_atom": -1.453, "structure_is_by_analogy": true}, {"formula": "RbScTe2", "space_group": "R-3m", "share_of_atoms": 0.5, "formation_energy_eV_per_atom": -1.474, "structure_is_by_analogy": true}], "energy_above_that_mixture_meV_per_atom": 12}, "structure": {"cell": {"a": 7.781, "b": 4.438, "c": 8.755, "beta": 106.86}, "sites": [["Rb", "1a", 0, 0, 0], ["Rb", "1e", 0.5, 0.5, 0], ["Sc", "1f", 0, 0.5, 0.5], ["Pu", "1g", 0.5, 0, 0.5], ["Te", "2m", 0.2167, 0, 0.6937], ["Te", "2n", 0.2503, 0.5, 0.2997]], "relaxed_in": "r²SCAN+rVV10", "before_relaxation": {"source": "a calculated one from the Alexandria database", "space_group": "P2/m", "cell": {"a": 7.785, "b": 4.476, "c": 8.868, "beta": 106.87}, "sites": [["Rb", "1a", 0, 0, 0], ["Rb", "1e", 0.5, 0.5, 0], ["Sc", "1f", 0, 0.5, 0.5], ["Pu", "1g", 0.5, 0, 0.5], ["Te", "2m", 0.2168, 0, 0.6913], ["Te", "2n", 0.254, 0.5, 0.3038]]}}, "notes_on_the_results": {"notes": ["Through its 6 Te, Sc shares edges with 2 Sc and 4 Pu. Through its 6 Te, Pu shares edges with 4 Sc and 2 Pu. That count leaves out Rb.", "Spin–orbit coupling changes the gap by at most a third, and on average narrows the direct gaps by under a third of the least one, so the bands are taken not to be inverted by it."]}, "run_times": {"relaxation_and_ground_state": ["The learned potential PET-OMat, first guess at the structure, which DFT may not use (8 atoms): 14 s on 4 vCPUs (AMD EPYC).", "r²SCAN+rVV10 single point, 3 runs (8 atoms, spin-polarised): from 85 s (72 k-points, light settings) to 3.0 min (32 k-points) on 4 vCPUs (Intel Xeon), summing to 6.2 min.", "r²SCAN+rVV10 single point, 15 runs (spin-polarised): from 19 s (8 atoms, 80 k-points, light settings) to 1.8 min (32 atoms, 20 k-points, light settings) on 16 vCPUs, summing to 13 min.", "r²SCAN+rVV10 relaxation, 5 runs (spin-polarised): from 1.7 min (8 atoms, 150 k-points, 3 steps) to 7.8 min (16 atoms, 48 k-points, 7 steps) on 16 vCPUs (Intel Xeon), summing to 18 min.", "r²SCAN+rVV10 single point with band energies, 3 runs (16 atoms, spin-polarised): from 2.6 min (24 k-points, bands at 12 k-points) to 3.9 min (75 k-points, bands at 61 k-points) on 16 vCPUs (Intel Xeon), summing to 9.2 min.", "r²SCAN+rVV10+SOC single point with band energies, 2 runs (16 atoms, 24 k-points): 8.4 min (bands at 12 k-points) and 33 min (with a search for the band edges over many further k-points) on 16 vCPUs (Intel Xeon).", "Together these used 22 vCPU-hours."]}}